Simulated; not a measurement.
{"formula": "Sr2NiSb2", "space_group": "C2/m", "property": "electric field gradients and quadrupole couplings", "method": {"name": "r²SCAN+rVV10", "program": "our DFT code", "known_error": "In our tests on 74 crystals, 83 quadrupole couplings of various elements lay typically 10% from the measured ones, and within 25% four times in five, though small ones can be far off."}, "notes": ["The gradients are for atoms at rest. Vzz is the tensor's principal value of largest size. A coupling is the size of eQVzz/h, for the isotope's tabulated quadrupole moment Q (Stone, IAEA, INDC(NDS)-0833, 2021). A site's number counts its element's sites in the structure's order.", "Spin–orbit coupling is left out, which can move the gradients at and beside Sb. In our tests it moved some heavy elements' by next to nothing, and Bi's in Bi₂Se₃ by over half.", "The gradient at Ni is less sure than the known error says. In our repeats of gradients over 0.3 × 10²¹ V/m² that passed our other checks, our DFT code's and VASP's sizes differed by over a quarter at 17 of 48 sites of Ni and 12 of 44 of Ir, against 4% of all others."], "caution": "Some of these results are doubtful; see the notes after them.", "structure": {"cell": {"a": 12.069, "b": 4.307, "c": 11.783, "beta": 109.97}, "sites": [["Sr", "4i", 0.0839, 0, 0.3975], ["Sr", "4i", 0.3115, 0, 0.8645], ["Ni", "4i", 0.425, 0, 0.1866], ["Sb", "4i", 0.0488, 0, 0.9017], ["Sb", "4i", 0.3448, 0, 0.3531]], "relaxed_in": "r²SCAN+rVV10", "starting_structure": "a calculated one from the Alexandria database"}, "values": {"sites": {"Sr1": {"Vzz_1e21_V_per_m2": -3.49, "asymmetry": 0.26, "isotope": "87Sr", "quadrupole_coupling_size_MHz": 25.8, "highest_NQR_line_MHz": 4.27}, "Sr2": {"Vzz_1e21_V_per_m2": -1.75, "asymmetry": 0.82, "isotope": "87Sr", "quadrupole_coupling_size_MHz": 12.9, "highest_NQR_line_MHz": 2.02}, "Ni": {"Vzz_1e21_V_per_m2": 1.39, "asymmetry": 0.34, "isotope": "61Ni", "quadrupole_coupling_size_MHz": 5.43, "highest_NQR_line_MHz": 2.77}, "Sb1": {"Vzz_1e21_V_per_m2": 27.9, "asymmetry": 0.05, "Vzz_axis": "at 62° to its shortest bond (to Ni)", "isotope": "121Sb", "quadrupole_coupling_size_MHz": 366, "highest_NQR_line_MHz": 110}, "Sb2": {"Vzz_1e21_V_per_m2": 12.4, "asymmetry": 0.17, "Vzz_axis": "along b", "isotope": "121Sb", "quadrupole_coupling_size_MHz": 163, "highest_NQR_line_MHz": 48.7}}}, "ground_state": {"method": "r²SCAN+rVV10", "program": "our DFT code", "energy_above_hull_meV_per_atom": 76, "magnetic_order": "none"}, "notes_on_the_results": {"notes": ["By Löwdin's projections, Sb1's p orbital along the axis of Vzz holds 1.03 electrons, and the two across it 1.34 each on average; Sb2's p orbital along the axis of Vzz holds 1.23 electrons, and the two across it 1.34 each on average. These counts move charge from anions to cations, so they compare only between sites with like neighbours, and to about 0.03 electron. In our tests such counts followed large changes of a gradient, but not always those of about 10%.", "At Sr1, Sr2 and Ni, a coarser mesh of k-points may change the gradient by up to a quarter, or by 0.04 × 10²¹ V/m² where it is small.", "Where the asymmetry is near 1, Vzz's sign and axis say little."]}, "run_times": {"this_property": ["Our DFT code, r²SCAN+rVV10 single point with electric field gradients, 2 runs (10 atoms): 27 s (675 k-points) and 50 s (1,440 k-points) on 16 vCPUs (AMD EPYC).", "Our DFT code, r²SCAN+rVV10 single point (10 atoms, 288 k-points): 25 s on 16 vCPUs (AMD EPYC).", "Together these used 27 vCPU-minutes."]}}